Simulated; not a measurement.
{"property": "how strain changes a hop's barrier", "host": "monoclinic HfO2", "formula": "HfO2", "defect": "C on a site of O paired with a vacancy of O", "symbol": "C_O–v_O", "method": "Plane-wave PAW DFT, in a supercell of 144 sites with one k-point away from Γ, Gaussian smearing of 0.01 eV and no symmetry, at 0 K and without vibrations, dispersion or spin–orbit coupling. The starts are the lowest form and the highest saddle of the lowest path for long-range travel that a search with elastic bands had found in r²SCAN, without strain and with an older build. That path keeps the vacancy within 4.2 Å of the guest. r²SCAN relaxed the atoms to 0.005 eV/Å without strain, and to 0.01 at each strain of the series. The saddle, to twice those forces, came from a minimum-mode search that tested its curvature and order once but not its ends, and was mostly followed by relaxations across that mode and our own Newton steps along it. HSE06 and PBEsol each moved the atoms again, without strain. Each method has its own lattice and elastic constants, and its cutoff's middle is 570 eV in r²SCAN, 510 eV in HSE06 and 510 eV in PBEsol. Each relaxed cell was searched for lower electronic states. A strained one starts from the unstrained structure and magnetic order, so another form may come lower under strain. Dipoles come from the stress less the perfect supercell's, averaged over the defect's own symmetry.", "known_error": "This kind missed its check against measurements. The main methods missed five measured migration volumes, all small, by 93% of their mean size on average. Only one was in a host with a gap, germanium, where r²SCAN has the right sign but over twice the size. No saddle's anisotropy was checked. A migration volume can depend on the supercell's size, mostly in oxides and Ge. In r²SCAN a larger supercell changed 13 of 77 migration volumes by over 10% and 0.5 Å³, with a median of 19% among those. Ten of them were among the 32 in oxides, and two among the five in Ge.", "definitions": "Strain and stress are positive in tension. The conventional cell's a lies along x and its b in the plane of x and y, and tensors are listed as xx, yy, zz, yz, xz and xy. The elastic dipole is minus the formation energy's slope in the strain, with the atoms' chemical potentials fixed. The relaxation volume is that energy's slope in the pressure, where 1 Å³ is 6.24 meV/GPa. It's the crystal's change of volume at a fixed number of sites. An atom's listed neighbours are only its nearest, and may leave out bonds that are over about a tenth longer. So these volumes and the series leave out the new site that a vacancy's atom may take elsewhere, which its formation volume and enthalpy would include. The barrier is the saddle's energy over the lowest form's, which needn't lie beside it, and leaves out the defect's formation. The migration dipole is the saddle's less the mean over the lowest form's orientations, and a positive migration volume means that pressure raises the barrier. Under biaxial strain the crystal is a film on the named plane with a free face, and under uniaxial stress a bar along the named direction with free sides, both by linear elasticity.", "notes": ["This charge needn't be the stable one at a given Fermi level.", "Without strain, one such path runs only along one line, or any equivalent one, and the search found none as low that spreads further."], "host_crystal": {"space_group": "P2_1/c", "a_b_c_Å": {"r²SCAN": [5.113, 5.182, 5.295], "HSE06": [5.127, 5.174, 5.302], "PBEsol": [5.096, 5.177, 5.271]}, "β_in_r²SCAN_degrees": 99.5, "volume_per_atom_Å3": {"r²SCAN": 11.53, "HSE06": 11.56, "PBEsol": 11.43}, "bulk_modulus_GPa": {"r²SCAN": 195, "HSE06": 209, "PBEsol": 185}, "elastic_constants_in_r²SCAN_GPa": {"C11": 346, "C12": 180, "C13": 97, "C15": 48, "C22": 431, "C23": 173, "C25": -9, "C33": 280, "C35": 8, "C44": 96, "C46": -11, "C55": 100, "C66": 142}, "band_gap_eV": {"r²SCAN": 4.59, "HSE06": 5.72, "PBEsol": 3.97}, "gap_under_pressure_meV_per_GPa": {"r²SCAN": 5.4, "HSE06": 0.4, "PBEsol": 9.3}}, "lowest_form": {"charge": 0, "net_spin_μB": 0, "structure_in_r²SCAN": {"point_group_within_0.1_Å": "1", "in_words": "One C has 4 Hf at 2.08 to 2.24 Å, and lies 0.37 Å from a site of O, which in the perfect crystal has 4 neighbours at a mean 2.20 Å. A site of O, which in the perfect crystal has 3 neighbours at a mean 2.08 Å, is empty, with 3 Hf at 2.25 to 2.31 Å from its middle.", "nearest_atoms_Å": ["C 0.98 -0.22 0.40", "Hf -0.21 0.92 1.66", "Hf 0.32 -1.44 -1.19", "Hf 2.29 1.22 -0.63", "Hf 1.89 -1.67 1.85", "Hf -2.89 1.40 -0.71"]}, "Bader_charges_and_volumes_in_r²SCAN": "C -2.01 e and 17.8 Å³; the perfect host's Hf +2.73 e and 9.8 Å³; the perfect host's O -1.36 e and 12.4 Å³", "elastic_dipole_eV": {"r²SCAN": [5.7, 4.7, 6.9, 1.1, -1.5, -1.8], "HSE06": [5.1, 4.8, 5.9, 1.2, -1.3, -1.9], "PBEsol": [5.4, 4.3, 6.7, 1.3, -1.4, -1.8]}, "relaxation_volume_Å3": {"r²SCAN": 5.4, "HSE06": 4.4, "PBEsol": 5.5}}, "saddle": {"charge": 0, "net_spin_μB": 0, "structure_in_r²SCAN": {"point_group_within_0.1_Å": "-1", "in_words": "One C lies between the sites, with 2 Hf at 2.02 Å. A site of O, which in the perfect crystal has 4 neighbours at a mean 2.20 Å, is empty, with 2 Hf at 2.16 to 2.17 Å and 2 Hf at 2.44 Å from its middle. A second has the same distances. The host's other largest moves are O by 0.44 Å, O by 0.44 Å, O by 0.32 Å and O by 0.32 Å.", "nearest_atoms_Å": ["C 0.00 0.00 0.00", "Hf -1.54 -0.18 1.29", "Hf 1.54 0.17 -1.29", "Hf 0.96 2.15 1.48", "Hf -0.97 -2.16 -1.48", "Hf 0.91 -2.76 1.62", "Hf -0.91 2.75 -1.62", "O 0.17 3.53 0.09", "O -0.17 -3.53 -0.09", "O -2.39 -1.08 -0.62", "O 2.39 1.08 0.62"]}, "Bader_charges_and_volumes_in_r²SCAN": "C -1.93 e and 19.4 Å³", "elastic_dipole_eV": {"r²SCAN": [22.7, -5.2, 21.4, -6.4, -4.1, -0.4], "HSE06": [22.2, -6.8, 21.2, -6.8, -4.3, -0.3], "PBEsol": [21.1, -3.9, 19.0, -6.1, -4.2, -1.0]}, "relaxation_volume_Å3": {"r²SCAN": 17.4, "HSE06": 14.5, "PBEsol": 17.0}}, "hop": {"largest_moves_between_its_ends": "C by (-0.4, 2.3, -0.2) Å", "barrier_eV": {"r²SCAN": 2.79, "HSE06": 2.74, "PBEsol": 2.74}, "migration_dipole_eV": {"r²SCAN": [17.0, -9.8, 14.5, -6.4, -2.6, -0.4], "HSE06": [17.1, -11.5, 15.3, -6.8, -3.0, -0.3], "PBEsol": [15.7, -8.2, 12.3, -6.1, -2.8, -1.0]}, "migration_volume_Å3": {"r²SCAN": 12.0, "HSE06": 10.2, "PBEsol": 11.5}, "slopes_of_the_barrier": {"meV_per_%_of_biaxial_strain": {"(0 0 1)": {"r²SCAN": 58, "HSE06": 75, "PBEsol": 32}}, "meV_per_%_of_strain_under_uniaxial_stress": {"[1 0 0]": {"r²SCAN": -210, "HSE06": -210, "PBEsol": -192}}}, "classical_rates_with_an_assumed_prefactor_of_1e13_per_s": {"at_400_°C": {"log10_of_hops_per_s": {"r²SCAN": -7.9, "HSE06": -7.5, "PBEsol": -7.5}, "factor_at_1_GPa_of_pressure": {"r²SCAN": 0.28, "HSE06": 0.33, "PBEsol": 0.29}, "range_of_the_methods_in_decades": 0.4}, "at_1000_°C": {"log10_of_hops_per_s": {"r²SCAN": 2.0, "HSE06": 2.1, "PBEsol": 2.2}, "factor_at_1_GPa_of_pressure": {"r²SCAN": 0.51, "HSE06": 0.56, "PBEsol": 0.52}, "range_of_the_methods_in_decades": 0.2}}}, "agreement_of_the_methods": "Each of the defect's volumes and slopes has 3 methods. Of the 5 that aren't close to zero, they agree on every sign, and their range is a median 16% of the largest size.", "series_in_r²SCAN": {"hydrostatic_pressure": {"volume_change_%": [-1.5, 0.0, 1.5], "pressure_GPa": [2.81, 0.0, -3.03], "lowest_form": {"change_in_formation_energy_meV": [110, 0, -88], "mean_distance_from_C_to_its_4_nearest_Hf_Å": [2.145, 2.157, 2.169], "mean_distance_from_an_empty_site_of_O_to_its_neighbours_Å": [2.262, 2.273, 2.288]}, "saddle": {"change_in_formation_energy_meV": [323, 0, -309], "mean_distance_from_C_to_its_2_nearest_Hf_Å": [2.011, 2.018, 2.029], "mean_distance_from_an_empty_site_of_O_to_its_neighbours_Å": [2.292, 2.301, 2.311]}, "barrier_eV": [3.002, 2.789, 2.569]}, "biaxial_strain_on_(0 0 1)": {"strain_%": [-2.0, -1.0, 0.0, 1.0, 2.0], "stress_GPa": [-8.93, -4.41, 0.0, 4.25, 8.31], "volume_change_per_unit_strain": 1.05, "lowest_form": {"change_in_formation_energy_meV": [62, 38, 0, -50, -110], "mean_distance_from_C_to_its_4_nearest_Hf_Å": [2.144, 2.15, 2.157, 2.163, 2.17], "mean_distance_from_an_empty_site_of_O_to_its_neighbours_Å": [2.24, 2.256, 2.273, 2.291, 2.308]}, "saddle": {"change_in_formation_energy_meV": [-246, -63, 0, -20, -103], "mean_distance_from_C_to_its_2_nearest_Hf_Å": [2.02, 2.017, 2.018, 2.022, 2.027], "mean_distance_from_an_empty_site_of_O_to_its_neighbours_Å": [2.284, 2.293, 2.301, 2.308, 2.312]}, "barrier_eV": [2.481, 2.689, 2.789, 2.819, 2.796]}, "uniaxial_stress_along_[1 0 0]": {"strain_%": [-1.0, 0.0, 1.0], "stress_GPa": [-2.36, 0.0, 2.48], "volume_change_per_unit_strain": 0.52, "lowest_form": {"change_in_formation_energy_meV": [41, 0, -39], "mean_distance_from_C_to_its_4_nearest_Hf_Å": [2.155, 2.157, 2.158], "mean_distance_from_an_empty_site_of_O_to_its_neighbours_Å": [2.27, 2.273, 2.278]}, "saddle": {"change_in_formation_energy_meV": [249, 0, -251], "mean_distance_from_C_to_its_2_nearest_Hf_Å": [2.01, 2.018, 2.027], "mean_distance_from_an_empty_site_of_O_to_its_neighbours_Å": [2.303, 2.301, 2.3]}, "barrier_eV": [2.998, 2.789, 2.577]}}, "run_times": ["r²SCAN relaxation and search for lower states of the perfect supercell, in the DFT code (144 atoms): 178 s on 16 vCPUs (AMD EPYC).", "r²SCAN relaxation and search for lower states, in the DFT code (143 atoms): 139 s on 16 vCPUs (AMD EPYC).", "r²SCAN relaxations and searches for lower states under strain of the perfect supercell, in the DFT code, 3 runs (144 atoms): 237 to 475 s each on 16 vCPUs (AMD EPYC).", "r²SCAN relaxations and searches for lower states under strain, in the DFT code (143 atoms): 932 s on 16 vCPUs (AMD EPYC).", "r²SCAN saddle search and search for lower states, in the DFT code (143 atoms): 480 s on 16 vCPUs (AMD EPYC).", "r²SCAN saddle searches and searches for lower states under strain, in the DFT code (143 atoms): 1,035 s on 16 vCPUs (AMD EPYC).", "HSE06 relaxation and search for lower states of the perfect supercell, in the DFT code (144 atoms): 42 s on one H200.", "HSE06 relaxation and search for lower states, in the DFT code (143 atoms): 43 s on one H200.", "HSE06 saddle search and search for lower states, in the DFT code (143 atoms): 73 s on one H200.", "PBEsol relaxation and search for lower states of the perfect supercell, in the DFT code (144 atoms): 105 s on 8 vCPUs (AMD EPYC).", "PBEsol relaxation and search for lower states, in the DFT code (143 atoms): 129 s on 8 vCPUs (AMD EPYC).", "PBEsol saddle search and search for lower states, in the DFT code (143 atoms): 131 s on 8 vCPUs (AMD EPYC)."]}